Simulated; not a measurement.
{"formula": "Pt2Sn", "space_group": "Pnma", "property": "orbital make-up of the electronic states", "method": {"name": "r²SCAN, with Löwdin's projections of the states", "program": "our DFT code", "known_error": "In our tests on 61 crystals, our DFT code and VASP agreed within 0.05 eV on a centre and 1 point on a share nine times in ten, but another choice of orbitals often changes a share by 10 to 60% of itself, and typically moves a centre by 0.1 eV, or by 0.3 for an early metal's d and 0.7 for a metal's p."}, "notes": ["Our DFT code projects the states on free atoms' orbitals, made orthogonal by Löwdin's method, and our own script averages over energy, so counts and shares are approximate.", "A shell's centre is the mean energy of the middle 80% of its filled states, over all its element's atoms, and its marks are the means around their 10% and 90% points. Its count includes its share of the bonds, so a formally empty shell has one too.", "Energies are from the Fermi level, and states are counted down to −12 eV, or −17 for Sn 5s and Sn 5p. A shell may have gaps between its marks, so its centre is a mean and needn't be a level. Weight in a distant band can pull a mark far out, and the centre too.", "Densities of states are of both spins, and are converged to about 5%, except beside narrow peaks and in dips. Those at the Fermi level are averaged over about 0.1 eV, so beside a steep edge they take in its tail.", "The rest of the states lies in shells that aren't named, such as most elements' outer s, or in no orbital, as between the atoms. Most metals' empty p shells aren't projected on, so their neighbours' counts and shares take in part of that weight.", "These states are calculated without spin–orbit coupling, which would split Pt 5d and Sn 5p."], "caution": "The crystal's structure or ground state is in some doubt; see the notes after the results.", "structure": {"cell": {"a": 6.428, "b": 3.721, "c": 8.755}, "sites": [["Pt", "4c", 0.0884, 0.25, 0.1977], ["Pt", "4c", 0.1116, 0.25, 0.5954], ["Sn", "4c", 0.1955, 0.25, 0.9022]], "relaxed_in": "r²SCAN", "starting_structure": "a calculated one from the Alexandria database"}, "values": {"filled_shells": {"Pt 5d": {"electrons_per_atom": 9.1, "centre_eV": -3.45, "lower_mark_eV": -5.7, "upper_mark_eV": -1.6}, "Sn 5s": {"electrons_per_atom": 1.4, "centre_eV": -8.45, "lower_mark_eV": -10.6, "upper_mark_eV": -2.2}, "Sn 5p": {"electrons_per_atom": 2.6, "centre_eV": -4.73, "lower_mark_eV": -7.6, "upper_mark_eV": -1.2}}, "states_at_the_fermi_level_per_eV_per_atom": 0.27, "mean_states_per_eV_per_atom_in_ranges_from_the_fermi_level": {"−1.5 to 0 eV": 0.48, "−0.3 to 0 eV": 0.23, "0 to 0.3 eV": 0.31, "0 to 1.5 eV": 0.35}, "shares_at_the_fermi_level_percent": {"Pt 5d": 53, "Sn 5p": 28, "Sn 5s": 7, "the rest": 12}, "states_at_the_fermi_level_per_eV_per_atom_of_its_element": {"Pt 5d": 0.21, "Sn 5s": 0.054, "Sn 5p": 0.22}}, "ground_state": {"method": "r²SCAN", "program": "our DFT code", "energy_above_hull_meV_per_atom": 73, "magnetic_order": "none"}, "notes_on_the_results": {"notes": ["Within 1.5 eV of the Fermi level the density of states, per eV and atom and averaged over about 0.1 eV, is highest (0.81) at the lower end of that range. Within 1.5 eV of the Fermi level it is lowest (0.22) at −0.15 eV.", "The remaining notes are on the crystal's structure and ground state.", "Another structure of this formula, one built by analogy with a form of Pt₂Si, in space group I4/mmm, lies 15 meV per atom below the crystal."]}, "run_times": {"this_property": ["Our DFT code, r²SCAN single point with density of states (12 atoms, 240 k-points, 1,440-point k-mesh for the density of states): 34 s on 16 vCPUs (AMD EPYC)."]}}